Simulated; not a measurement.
{"formula": "Ca5Ga2Sn5", "space_group": "C2/m", "property": "plasma frequency and Fermi velocity", "method": {"name": "r²SCAN", "program": "The DFT code and BoltzTraP2 26.3.1", "known_error": "In our tests on 28 metals, its plasma frequencies missed the measured ones by 13% in the median and were mostly too high, most of all in the magnets Fe and FeSn, at 1.7 and 2.6 times the measured."}, "notes": ["BoltzTraP2 interpolated the bands from 10944 irreducible k-points. The sums over the Fermi surface are at 300 K, without spin–orbit coupling. The plasma frequency is Drude's, unscreened. All electrons are taken to have one mean free path λ, which isn't calculated. Correlations that make electrons heavier are left out."], "caution": "The crystal's structure or ground state is in some doubt; see the notes after the results.", "values": {"plasma_frequency_eV": 3.02, "rms_fermi_velocity_1e5_m_per_s": 4.68, "resistivity_times_mean_free_path_1e-16_ohm_m2": 27.6, "lowest_plasma_frequency_eV": 2.4, "highest_plasma_frequency_eV": 3.39, "resistivity_times_mean_free_path_along_best_axis_1e-16_ohm_m2": 22.3, "resistivity_times_mean_free_path_along_worst_axis_1e-16_ohm_m2": 39.8}, "structure": {"cell": {"a": 16.171, "b": 4.674, "c": 11.109, "beta": 128.85}, "sites": [["Ca", "2a", 0, 0, 0], ["Ca", "4i", 0.109, 0, 0.4187], ["Ca", "4i", 0.1848, 0, 0.8262], ["Ga", "4i", 0.3608, 0, 0.7727], ["Sn", "2d", 0, 0.5, 0.5], ["Sn", "4i", 0.2555, 0, 0.3122], ["Sn", "4i", 0.4435, 0, 0.1547]], "relaxed_in": "r²SCAN", "starting_structure": "a calculated one from the Alexandria database"}, "ground_state": {"method": "r²SCAN", "program": "dft", "energy_above_hull_meV_per_atom": 90, "magnetic_order": "none"}, "notes_on_the_results": {"notes": ["The plasma frequency is 3.39 eV at 3° from c, 3.19 along b and 2.40 at 3° from the normal to the bc plane, with a root mean square of 3.02. On their own k-mesh, these sums have 0.44 states per eV and atom at the Fermi level.", "The resistivity times λ is 22.3 × 10⁻¹⁶ Ω m² at 3° from c, 25.8 along b and 39.8 at 3° from the normal to the bc plane, with a harmonic mean of 27.6.", "The remaining notes are on the crystal's structure and ground state.", "Started from a learned potential's guess instead, DFT relaxes the crystal into another form, with space group C2/m and 28.02 Å³ per atom, which is 5 meV per atom lower."]}, "run_times": {"this_property": ["r²SCAN single point with band energies, 16 runs (12 atoms, 160 k-points): from 18 s (bands at 72 k-points) to 1.9 min (bands at 2,189 k-points) on 16 vCPUs (AMD EPYC), summing to 15 min.", "BoltzTraP2, band interpolation and Boltzmann transport, 4 runs (12 atoms, 7 bands): from 3 s (72 irreducible k-points) to 12 s (1,352 irreducible k-points) on 4 vCPUs (Intel Xeon), summing to 24 s.", "BoltzTraP2, band interpolation and Boltzmann transport, 2 runs (12 atoms, 7 bands): 36 s (3,989 irreducible k-points) and 4.8 min (10,944 irreducible k-points) on 32 vCPUs.", "Together these used 6.9 vCPU-hours."]}}